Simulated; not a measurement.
{"formula": "Fe3Al", "space_group": "Pm-3m", "property": "relaxed structure and formation energy", "method": {"name": "r²SCAN", "program": "dft", "known_error": "On magnetic metals in our tests, it missed measured formation enthalpies by 0.08 eV per atom and volumes by 2% on average. Its competing phases and elements may have used one too. Put on one zero, their energies agreed within 0.13 meV per atom in nine of ten, but about one magnetic run in fifty ended in another state."}, "notes": ["A learned potential took the relaxation's first steps, and DFT finished it. No distortion of lower symmetry was looked for, except any that an order of spins or orbitals brings, so the crystal may be unstable against one.", "The hull is built from a list of measured and predicted phases of these elements, in the same method. Most of those were relaxed by a learned potential and then loosely by DFT, which in a few left the potential's cell as it was.", "In our tests the cohesive energies of 22 transition metals missed by 0.4 eV per atom on average, and a compound carries its elements' errors in proportion.", "The states at the Fermi level are averaged over about 0.1 eV.", "The formation energy is relative to ferromagnetic bcc Fe and fcc Al.", "The relaxed crystal is itself among the listed phases, one from the Materials Project.", "r²SCAN puts the magnetic metals Cr, Fe and Co too low in energy beside many of their compounds, so one that has been made can seem unstable, most of all where that element is among its competing phases. In our tests, the formation energies of CoSb, Co₂P, Zr₂Co, HfCo₂, FeGe, FeSi and Cr₃Si lay about 0.1 to 0.2 eV per atom above measured ones, but those of Pt's alloys with Cr or Fe (CrPt₃, FePt, FePt₃ and Fe₃Pt) lay about as far below.", "r²SCAN can give a metal moments that are too large, or that the real one lacks, and can choose the wrong order."], "structure": {"cell": {"a": 3.643}, "sites": [["Fe", "3c", 0, 0.5, 0.5], ["Al", "1a", 0, 0, 0]], "relaxed_in": "r²SCAN", "before_relaxation": {"source": "a calculated one from the Open Quantum Materials Database", "space_group": "Pm-3m", "cell": {"a": 3.64}, "sites": [["Fe", "3c", 0, 0.5, 0.5], ["Al", "1a", 0, 0, 0]]}}, "values": {"formation_energy_eV_per_atom": -0.175, "energy_above_hull_meV_per_atom": 12, "cohesive_energy_eV_per_atom": 4.57, "band_gap_eV": 0.0, "states_at_fermi_level_per_eV_per_atom": 0.38, "unenhanced_sommerfeld_coefficient_mJ_per_K2_per_mol_of_atoms": 0.9, "density_g_per_cm3": 6.68, "volume_Å3_per_atom": 12.09, "magnetic_order": "ferromagnetic", "kind_of_order_is_decided_in_this_method": true, "net_moment_μB_per_formula_unit": 7.21, "dimensions_of_bonding": 3, "is_polar": false, "nearest_neighbours_Å": {"Fe–Al": 2.58, "Fe–Fe": 2.58}, "neighbours": {"Fe": "8 Fe at 2.58 Å and 4 Al at 2.58 Å [cuboctahedron]", "Al": "12 Fe at 2.58 Å [cuboctahedron]"}, "shortest_distances_of_other_pairs_Å": {"Al–Al": 3.64}, "lowest_mixture_of_other_formulas": [{"formula": "Fe2Al", "space_group": "P-3m1", "share_of_atoms": 0.5, "formation_energy_eV_per_atom": -0.227, "structure_is_from": "Alexandria"}, {"formula": "Fe5Al", "space_group": "C2/m", "share_of_atoms": 0.5, "formation_energy_eV_per_atom": -0.138, "structure_is_by_analogy": true}], "energy_above_that_mixture_meV_per_atom": 7}, "measured": ["Measured on Fe3Al (Fm-3m): band gap 0 eV (metallic, no gap).", "Measured on Fe3Al (Fm-3m): density 6.72 g/cm³.", "Measured on Fe3Al (Fm-3m): density 6.7 g/cm³.", "Measured on Fe3Al (Fm-3m): formation enthalpy -78 kJ/mol (assessed experimental data).", "Measured on Fe3Al (Fm-3m): formation enthalpy -0.202 eV/atom (assessed experimental data).", "Measured on Fe3Al (Fm-3m): saturation moment per atom 1.3 μB."], "notes_on_the_results": {"notes": ["The crystal lies 12 meV per atom above another structure of this formula, one from our own calculations in space group R-3m. That structure has a formation energy of −0.188 eV per atom and 12.2 Å³ per atom, and is listed with 8 atoms in its primitive cell. On its own mesh of k-points, that structure's gap is zero in r²SCAN.", "Another structure of this formula, one from the Materials Project in space group Fm-3m, lies 34 meV per atom above the crystal."]}, "run_times": {"relaxation_and_ground_state": ["The learned potential PET-OMat, first guess at the structure, which DFT may not use (4 atoms): 7 s on 4 vCPUs (AMD EPYC).", "r²SCAN single point, 10 runs: from 4 s (4 atoms, 11×11×11 k-mesh, light settings) to 20 s (8 atoms, 968 k-points, spin-polarised) on 4 vCPUs (AMD EPYC), summing to 1.7 min.", "r²SCAN single point (16 atoms, 256 k-points, spin-polarised, light settings): 8 s on 16 vCPUs (AMD EPYC).", "r²SCAN relaxation (4 atoms, 864 k-points, spin-polarised, 5 steps): 8 s on 4 vCPUs (AMD EPYC).", "r²SCAN relaxation, 4 runs (spin-polarised): from 8 s (4 atoms, 4,394 k-points, 5 steps) to 17 s (8 atoms, 384 k-points, 9 steps) on 16 vCPUs (AMD EPYC), summing to 42 s.", "r²SCAN single point with band energies (4 atoms, 4,394 k-points, bands at 176 k-points, spin-polarised): 17 s on 4 vCPUs (AMD EPYC).", "Together these used 22 vCPU-minutes."]}}